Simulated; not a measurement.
{"formula": "Y5Ru2Te2", "space_group": "Cmce", "property": "Mössbauer parameters", "of": {"nucleus": "99Ru"}, "method": {"name": "r²SCAN+rVV10", "program": "dft", "known_error": "In our tests its isomer shifts missed 11 measured ones by 0.06 mm/s on average, of a range of 1.9."}, "notes": ["The parameters are for atoms at rest. Velocities are for the γ ray of 89.4 keV. The coupling is eQVzz, for the excited level's tabulated quadrupole moment Q of +231 mb (Stone, IAEA, INDC(NDS)-0833, 2021).", "The isomer shift is against Ru metal, from the density at the nucleus by a straight line that is fitted to the measured shifts of 11 sites. Four of those are complex ions, which we calculated in salts of our own choice. We haven't compared this nucleus's calculated couplings with measured ones.", "Spin–orbit coupling is left out, which can move the gradients at and beside Te. In our tests it moved some heavy elements' by next to nothing, and Bi's in Bi₂Se₃ by over half."], "caution": "The crystal's structure or ground state is in some doubt; see the notes after the results.", "structure": {"cell": {"a": 15.705, "b": 7.731, "c": 7.66}, "sites": [["Y", "4a", 0, 0, 0], ["Y", "16g", 0.1191, 0.1712, 0.3311], ["Ru", "8f", 0, 0.1213, 0.6165], ["Te", "8d", 0.2114, 0, 0]], "relaxed_in": "r²SCAN+rVV10", "starting_structure": "a calculated one from the Alexandria database"}, "values": {"sites": {"Ru": {"isomer_shift_mm_per_s": 0.18, "quadrupole_coupling_mm_per_s": 0.22, "Vzz_1e21_V_per_m2": 2.84, "asymmetry": 0.22, "Vzz_axis": "at 85° to its shortest bond (to Ru)"}}}, "ground_state": {"method": "r²SCAN+rVV10", "program": "dft", "energy_above_hull_meV_per_atom": 20, "magnetic_order": "none"}, "notes_on_the_results": {"notes": ["By Löwdin's projections, Ru's d orbitals hold 7.54 electrons, and dxy + dx²−y² − (dxz + dyz)/2 − dz² is −0.05, with z along the axis of Vzz. These counts move charge from anions to cations, so they compare only between sites with like neighbours, and to about 0.03 electron. A positive imbalance makes Vzz more positive, but uneven p orbitals, which aren't counted, often outweigh it.", "The remaining notes are on the crystal's structure and ground state.", "Learned potentials relaxed some other structures of this formula and put them higher, and DFT didn't calculate them, so one may still be lower."]}, "run_times": {"this_property": ["r²SCAN+rVV10 single point with electric field gradients, 2 runs (18 atoms): 17 s (200 k-points) and 19 s (432 k-points) on 16 vCPUs (AMD EPYC).", "r²SCAN+rVV10 single point (18 atoms, 200 k-points): 21 s on 16 vCPUs (AMD EPYC).", "Together these used 15 vCPU-minutes."]}}